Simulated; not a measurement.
{"defect": "Cl in place of O", "place": "2.1 Å from the electrode's outer plane at interface 1", "stack": "amorphous SiO₂ between Ru(0001) electrodes with 1.1 more O per nm²", "series": ["Cl in place of O, in a stack of amorphous SiO₂ between Ru(0001) electrodes with 1.1 more O per nm², by its depth", "Impurities in place of O at interface 1, in a stack of amorphous SiO₂ between Ru(0001) electrodes with 1.1 more O per nm², by the element", "Cl in place of O at the interface, for amorphous SiO₂ between electrodes, by the electrode"], "model": "The clean cell has 185 atoms and an area of 95 Å², with sides of 9.8 and 9.8 Å. It repeats the electrode and the oxide with no vacuum, so it's a shorted capacitor with two interfaces, whose outer planes of metal are 21.1 Å apart. The electrode is 5 atomic planes of hcp Ru(0001). It has r²SCAN's lattice. The oxide has 1 O atom beyond its formula for each interface. The learned potential PET-MAD melted the oxide and cooled it over 19 ps to its bulk's density, with springs that kept the electrode whole, the silica fully bonded and the layers from mixing. r²SCAN took the lowest of 2 such stacks, tried 14 local disturbances on it (none of the last round lowered it by over 0.06 eV), and relaxed its atoms and period. A later switch of two bonds lowered it by 0.7 eV, and is included. It is one model, and a real interface has many structures. A barrier comes from a straight line through the oxide's inner potentials, extended towards the metal, though in a glass they can bend. ", "method": "Plane-wave PAW DFT, with waves that fade out about a cutoff of 510 eV and end at 561, a shifted 2×2×1 k-mesh and 0.2 eV of Gaussian smearing, extrapolated to none. The meta-GGA r²SCAN relaxed all the atoms. The screened hybrid HSE06, the meta-GGA LAK and the GGA PBEsol are single points on its structures. Each functional's last run had a search for lower electronic states, and a free spin unless a note says otherwise. A hybrid gives the oxide the widest gap of these, and is the least suited to the metal. The learned potential PET-MAD relaxed 14 starts at this site. r²SCAN relaxed 3 of the resulting forms. Before r²SCAN's lowest form was chosen, another learned potential relaxed 64 distortions of the best so far, and r²SCAN relaxed 2 of the new forms that it gave. The lattice is the clean stack's. Every formation energy includes r²SCAN's step to a 4×4×1 mesh, which is −0.04 eV. The oxide's band edges are its bulk's in the same functional, lined up by the potential at its inner atoms. A glass's lie in the tails of its bands. The cell is neutral, so any charge on the defect comes from the electrodes, whose Fermi level sets it. Every value is for this cell's 10.5 × 10¹³ defects per cm², with no correction to a lone defect. Inside the oxide that density favours smaller charges, lowers a positive defect's levels and raises a negative one's. No value has vibrations or temperature.", "known_errors": "Against 10 measured barriers for electrons, in stacks with stoichiometric interfaces, HSE06 was 1.34 eV off on average (42% of their size), mostly too low. That failed our check, as it did no better between like cases than predicting no change. Against 8 measured barriers for electrons, in stacks with oxidised interfaces, HSE06 was 0.80 eV off on average (25% of their size), mostly too low. That failed our check, as it did no better between like cases than predicting no change. A defect's shift of the barrier had the measured sign in 9 of 9 cases in HSE06, as a median over sites, though 7 of those medians were under 0.1 eV. No formation energy or size of a shift was checked. Where this model's barriers differ from a real gate's, a defect inside the oxide can take another charge there, and its energy differs by about its charge times that. In r²SCAN, doubling the cell's area (at one k-point) lowered the formation energies of charged defects inside the oxide by 0.07 to 0.21 eV in HfO₂ (four cases, averaging 3.5% of their mean size) and by 0.4 to 0.5 eV in SiO₂ (three, 23%). It moved two in amorphous Al₂O₃ by −0.1 and +0.7 eV, the second of which had rebuilt the small cell's glass, and two at an interface by up to 0.06 eV. A harder search, from other random starts, agreed within 0.02 eV in 22 of 23 sampled cases, and lowered one O vacancy in a glass by 1.4 eV (23%). Both used only PET-MAD. Further starts from another learned potential lowered 5 of 50 cases by over 0.1 eV, by a median of 0.4 eV (19%) and up to 4.8, and the method says whether this case had those. No search annealed, so a lower form can still be missed, above all in a glass.", "notes": ["The barrier's shift is this form's, and not the defect's in general. In r²SCAN another form, in which no atom has left its site, is 0.37 eV higher, and at this cell's density shifts it by −0.59 eV instead of −0.03.", "With a free spin HSE06 makes a false magnet of this electrode (0.32 μB on its average atom), so its values here have no spin."], "conventions": "A formation energy exchanges atoms with Cl₂ molecules and O₂ molecules. Edges and peaks count from the Fermi level, and the near atoms' places from the defect, with z rising through the oxide from interface 1 to 2. The barrier runs from the Fermi level to the oxide's conduction edge. The bands' shift fades towards a far electrode because the two are shorted. The barrier's shift follows that of the bands back to the nearer interface, and a positive one raises the electrode's effective work function. A peak is one in the density of Kohn–Sham states on the oxide's atoms near the defect, between −5 and +2.8 eV, and isn't a charge transition level. An orbital of both spins that lay wholly on those atoms would count as two states.", "the_site_in_the_clean_stack_in_r²SCAN": [{"atom": "O181", "bonds_angstrom": ["Si 1.61", "Ru 1.99"], "bader_charge": -1.39}], "electron_barrier_of_the_clean_interface_eV": {"HSE06": 3.34, "LAK": 2.76, "r²SCAN": 3.07, "PBEsol": 2.79}, "agreement_of_the_functionals": {"formation_energy": "the same sign in all, with a spread of 0.24 eV, or 22% of its mean size", "shift_of_the_barrier": "the same sign in all, with a spread of 0.00 eV"}, "relaxed_structure": {"r²SCAN": {"bonds_angstrom": {"Cl186": {"Ru72": 2.46, "Ru68": 2.46, "Ru71": 2.47}}, "new_bonds_between_host_atoms_angstrom": {"Ru71–Si127": 2.51}, "largest_move_of_a_host_atom_angstrom": {"within 5 Å": 0.42, "beyond": 0.28}, "near_atoms_angstrom": {"Cl186": [0.0, 0.0, 0.0], "Ru72": [-1.16, -0.91, -1.97], "Ru68": [1.46, -0.26, -1.97], "Ru71": [-0.46, 1.75, -1.69], "Si127": [-0.67, 3.21, 0.34], "O139": [0.76, 3.19, 1.19], "Ru69": [0.74, -2.85, -2.01], "Ru75": [-3.1, 1.05, -1.96], "Ru67": [2.25, 2.38, -1.97], "O184": [-1.9, 3.05, 1.44], "Ru55": [0.33, -1.34, -4.03], "O88": [2.83, 2.02, 2.5], "O178": [-0.81, 0.81, 4.15], "Ru54": [1.07, 1.26, -4.02], "Ru58": [-1.55, 0.62, -4.03], "Si122": [1.68, 3.2, 2.52], "Ru73": [-1.91, -3.52, -1.97]}}}, "other_minima_without_the_electronic_search": {"r²SCAN": [{"eV_higher": 0.14, "bonded_to": "three Ru"}, {"eV_higher": 0.37, "bonded_to": "one Ru and one Si"}, {"eV_higher": 0.56, "bonded_to": "one Si"}]}, "electrons": {"HSE06": {"oxide_edges_nearest_the_defect_in_the_clean_stack_eV": {"valence": -4.13, "conduction": 3.34}, "those_edges_as_the_layer_of_defects_shifts_them_eV": {"valence": -4.14, "conduction": 3.34}, "peaks_that_it_adds_in_that_gap": [{"eV": -3.3, "state": "filled", "states_on_the_near_atoms": 0.4, "mostly_on": ["Cl186", "Si127", "O139"]}], "bader_electrons_gained_by_the_electrode": 0.18, "bader_charges": {"Cl186": -0.46, "Ru72": 0.07, "Ru68": 0.07, "Ru71": -0.08}, "their_changes_from_the_clean_stack": {"Ru72": 0.09, "Ru68": 0.09, "Ru71": -0.36}, "shift_of_the_oxide's_bands_eV_by_distance_from_that_interface": {"5 Å": -0.01, "8 Å": 0.0, "11 Å": 0.02, "14 Å": 0.04, "17 Å": 0.05}}, "LAK": {"oxide_edges_nearest_the_defect_in_the_clean_stack_eV": {"valence": -3.46, "conduction": 2.76}, "those_edges_as_the_layer_of_defects_shifts_them_eV": {"valence": -3.46, "conduction": 2.76}, "peaks_that_it_adds_in_that_gap": [{"eV": -2.81, "state": "filled", "states_on_the_near_atoms": 0.4, "mostly_on": ["Cl186", "Si127", "O139"]}], "bader_electrons_gained_by_the_electrode": 0.07, "bader_charges": {"Cl186": -0.53, "Ru72": 0.08, "Ru68": 0.08, "Ru71": -0.04}, "their_changes_from_the_clean_stack": {"Ru72": 0.11, "Ru68": 0.11, "Ru71": -0.33}, "spin_on_the_near_atoms_muB": 0.0, "shift_of_the_oxide's_bands_eV_by_distance_from_that_interface": {"5 Å": -0.01, "8 Å": 0.0, "11 Å": 0.03, "14 Å": 0.04, "17 Å": 0.05}}, "r²SCAN": {"oxide_edges_nearest_the_defect_in_the_clean_stack_eV": {"valence": -3.3, "conduction": 3.07}, "those_edges_as_the_layer_of_defects_shifts_them_eV": {"valence": -3.3, "conduction": 3.06}, "peaks_that_it_adds_in_that_gap": [{"eV": -2.81, "state": "filled", "states_on_the_near_atoms": 0.5, "mostly_on": ["Cl186", "Si127", "O139", "O184"]}], "bader_electrons_gained_by_the_electrode": 0.14, "bader_charges": {"Cl186": -0.47, "Ru72": 0.08, "Ru68": 0.08, "Ru71": -0.07}, "their_changes_from_the_clean_stack": {"Ru72": 0.1, "Ru68": 0.1, "Ru71": -0.35}, "spin_on_the_near_atoms_muB": 0.0, "shift_of_the_oxide's_bands_eV_by_distance_from_that_interface": {"5 Å": 0.0, "8 Å": 0.0, "11 Å": 0.03, "14 Å": 0.04, "17 Å": 0.05}}, "PBEsol": {"oxide_edges_nearest_the_defect_in_the_clean_stack_eV": {"valence": -2.84, "conduction": 2.79}, "those_edges_as_the_layer_of_defects_shifts_them_eV": {"valence": -2.85, "conduction": 2.78}, "peaks_that_it_adds_in_that_gap": [{"eV": -2.6, "state": "filled", "states_on_the_near_atoms": 0.5, "mostly_on": ["Cl186", "Si127", "O139", "O184"]}], "bader_electrons_gained_by_the_electrode": 0.17, "bader_charges": {"Cl186": -0.41, "Ru72": 0.07, "Ru68": 0.07, "Ru71": -0.07}, "their_changes_from_the_clean_stack": {"Ru72": 0.09, "Ru68": 0.09, "Ru71": -0.34}, "spin_on_the_near_atoms_muB": 0.0, "shift_of_the_oxide's_bands_eV_by_distance_from_that_interface": {"5 Å": -0.01, "8 Å": 0.0, "11 Å": 0.02, "14 Å": 0.04, "17 Å": 0.05}}}, "run_times": ["search of the defect's forms with the learned potential PET-MAD (185 atoms): 163 s on 16 vCPUs (AMD EPYC).", "relaxation with r²SCAN, 7 runs (185 atoms): 163 to 364 s each on 16 vCPUs (AMD EPYC, Intel Xeon).", "single point with r²SCAN, 4 runs (185 atoms): 195 to 909 s each on 16 vCPUs (AMD EPYC, Intel Xeon).", "relaxations with a learned potential, and not DFT (185 atoms): 8 s on one shared H100.", "single point with HSE06, 2 runs (185 atoms): 45 to 1,002 s each on one H200.", "single point with HSE06 (185 atoms): 47 s on one H100.", "single point with LAK, 2 runs (185 atoms): 747 to 1,545 s each on 16 vCPUs (AMD EPYC, Intel Xeon).", "single point with PBEsol, 2 runs (185 atoms): 274 to 503 s each on 16 vCPUs (AMD EPYC, Intel Xeon)."]}